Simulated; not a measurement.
{"formula": "CaB4S7", "space_group": "Pmn2_1", "property": "point defect", "of": {"defect": "Ca vacancy"}, "method": {"name": "r²SCAN supercell at one k-point, searched from several starting structures in PBEsol, corrected for its size, and set against HSE06's band edges", "program": "VASP 6.6.1, with our DFT code for the band edges and the permittivity, and pydefect 0.10.1 for the correction", "known_error": "This sort of defect wasn't checked systematically, but donors' levels deeper than 0.1 eV were 0.4 eV from measured ones on average, and anion vacancies' 0.6 eV, and localised holes were up to 0.8 eV too deep; formation energies were 0.5 eV off for Schottky and Frenkel pairs, nearly all in halides, and a like calculation of neutral oxygen vacancies was 0.8 eV off."}, "notes": ["Charges from +2 to −2 were calculated, in a supercell of 96 atoms whose images lie 10.9 Å apart. There, at one mean-value k-point, away from Γ, VASP relaxed 54 defect structures with PBEsol, and then, with r²SCAN, the best at each charge that the defect held. A relaxation stops, often at its first step in the second functional, once it is predicted to gain under 4 meV more in the first or 8 meV in the second, and that gain is counted. One that runs out of steps may have up to 50 meV left. The size correction (after Kumagai and Oba) uses a static permittivity of 11.1 to 17.9 by axis.", "At a charge of 0 or above, the vacancy's holes can bond the anions around it in many ways. So further starting structures brought those anions together, or moved one towards the empty site. The most promising new structures, if any, were also relaxed in r²SCAN, and count where it finds them clearly lower. A still lower one isn't ruled out.", "The remaining notes are on the crystal's structure and ground state.", "The gap in r²SCAN is typically 20 to 30% too narrow, by our tests."], "caution": "Some of these results are doubtful; see the notes after them.", "structure": {"cell": {"a": 13.165, "b": 5.469, "c": 5.27}, "sites": [["Ca", "2a", 0, 0.1569, 0], ["B", "4b", 0.1228, 0.6694, 0.3721], ["B", "4b", 0.2475, 0.1744, 0.389], ["S", "2a", 0, 0.8238, 0.4878], ["S", "4b", 0.1232, 0.3328, 0.4668], ["S", "4b", 0.1255, 0.7124, 1.0106], ["S", "4b", 0.2402, 0.8385, 0.5111]], "relaxed_in": "r²SCAN", "starting_structure": "a calculated one from the Alexandria database"}, "values": {"host_band_gap_eV": 3.77, "stable_charges": [2, -1, -2], "transition_levels": [{"charges": "+2/-1", "above_valence_band_eV": 0.84, "below_conduction_band_eV": 2.93}, {"charges": "-1/-2", "above_valence_band_eV": 1.13, "below_conduction_band_eV": 2.65, "kind": "hole localised at the defect"}], "formation_energy_with_fermi_level_at_valence_band_top_eV": {"+2": 0.36, "+1": 1.72, "0": 2.25, "-1": 2.89, "-2": 4.02}, "formation_energy_with_fermi_level_in_mid_gap_eV": 0.24, "growth_for_these_energies": {"favours_the_defect": "most", "chemical_potentials_from_elements_at_0_K_eV": {"Ca": -4.67}, "in_equilibrium_with": ["the phases into which the crystal would decompose, in its place", "solid B₂S₃ from our own calculations", "solid CaS from the Materials Project", "solid BS₂"]}, "opposite_growth": {"chemical_potentials_from_elements_at_0_K_eV": {"Ca": -4.34}, "in_equilibrium_with": ["the phases into which the crystal would decompose, in its place", "solid B₂S₃ from our own calculations", "solid CaS from the Materials Project", "solid BS from our own calculations"], "adds_to_formation_energy_eV": 0.33}, "unpaired_electrons": {"+2": 0, "-1": 1, "-2": 0}, "capture_of_a_carrier": {"charge_before": -1, "captures": "electron", "zero_phonon_line_eV": 2.65, "relaxation_energy_eV": 0.32, "mean_phonon_energy_meV": 57, "huang_rhys_factor": 5.6, "classical_barrier_to_nonradiative_capture_eV": 4.27, "emission_peak_if_radiative_eV": 2.33, "emission_width_at_300_K_eV": 0.35}}, "ground_state": {"method": "r²SCAN", "program": "our DFT code", "energy_above_hull_meV_per_atom": 43, "magnetic_order": "none"}, "notes_on_the_results": {"notes": ["Aligned by the mean electrostatic potential, HSE06's valence-band top lies 0.44 eV below r²SCAN's, and its conduction-band bottom 0.23 eV above r²SCAN's, whose gap is 3.11 eV with the supercell's settings. Unless it is said below, a deep level stays put while those edges move, so its depth changes by that edge's shift.", "The level (+2/−1) takes more than one electron at once (negative U), and there the charge +1 lies 0.52 eV higher and 0 lies 0.20 eV higher. At the level (−1/−2) the hole is localised on a single S (one with 2 B and 1 Ca neighbours). Its energy is taken from the orbital that it empties, in the distorted cell with that orbital filled, since r²SCAN would spread it out, and moves with the valence-band top from r²SCAN to HSE06.", "At a charge of −2, its 12 nearest S (at first 2.94 to 3.46 Å away) move by under 0.05 Å on average. At a charge of +2, one S atom nearby moves 2.4 Å towards the site, and then has 2 S at 2.09 to 2.12 Å. At a charge of −1 the defect has the localised hole. 56% of its orbital is on one S, with 22% in all on two more S nearby. The first S's 2 bonds to B, of 1.91 Å, lengthen by 0.05 Å, and its bond to Ca, of 3.10 Å, lengthens by 0.33 Å.", "At a charge of 0 it or the atoms near it can rearrange, but the best such structure that was found misses being stable by 0.20 eV where it comes nearest: its 12 nearest S (at first 2.94 to 3.46 Å away) move by up to 0.2 Å outwards and 0.2 Å inwards, and two S have formed a bond of 2.09 Å.", "These energies put the crystal 43 meV per atom above its competing phases of other formulas, so it is taken as level with them, which narrows the chemical potentials' range or fixes them.", "At a charge of −1 the defect can capture an electron from the conduction-band bottom, which frees 2.65 eV. The atoms then move, by 2.0 amu^½ Å in mass-weighted distance, and give 0.32 eV to phonons, so the emission peaks at 2.33 eV. Of that relaxation, 0.11 eV is the correction for the cell's size, mostly for the ions' polarisation beyond it. The motion and its forces are only those within the cell. By the forces that set off that motion, the phonons' mean energy is 57 meV, and so the Huang–Rhys factor is 5.6. That makes the band 0.32 eV wide at half its height in the cold, and 0.35 eV at 300 K. The two states' parabolas cross 4.3 eV up, which is the classical barrier to capture without light. Any error in HSE06's gap passes into these energies. Stiff modes rule the phonons' mean energy, so the Huang–Rhys factor is a lower bound. In our tests in GaN, this method's emission peaks were 0.15 to 0.9 eV too low.", "By this method a hole also traps itself in the perfect crystal, by 0.28 eV, so no more than the rest of its depth binds it to the defect.", "With the Fermi level less than 1.77 eV below the conduction-band bottom its energy is below zero, so it would form until it had pushed the Fermi level back.", "Only the nearest neighbours are listed, so longer bonds may be left out. HSE06 often makes so wide a gap too narrow, by a few tenths of an eV or, in the widest, by over 2 eV, so levels may lie further from one edge or both than is given, and one just inside the true gap may be missed. The edges' error also passes into the formation energies of charged states, and of those with a shallow or localised carrier."]}, "run_times": {"this_property": ["Our DFT code, r²SCAN single point (24 atoms, 36 k-points): 22 s on 4 vCPUs (Intel Xeon).", "Our DFT code, HSE06 single point with band energies (24 atoms, 18 k-points, bands at 6 k-points): 99 s on 16 vCPUs (AMD EPYC).", "Our DFT code, r²SCAN single point with band energies (24 atoms, 64 k-points, bands at 4 k-points): 52 s on 4 vCPUs (Intel Xeon).", "Our DFT code, r²SCAN DFPT Γ-point phonons, permittivity and Born charges with their ground state (24 atoms, 36 k-points, further k-points of its own for the field's response): 71 s on 16 vCPUs (AMD EPYC).", "Our DFT code, r²SCAN DFPT Γ-point phonons with their ground state (24 atoms, 100 k-points): 90 s on 16 vCPUs (AMD EPYC).", "pydefect, finite-size charge corrections, 41 runs: 2 to 12 s each on 4 vCPUs (AMD EPYC), summing to 2.8 min.", "Its runs, timed or not, include those on the perfect crystal, and any on an element, but not those behind its hull of competing phases."]}}